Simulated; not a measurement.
{"series": "Ions by the loss of SH from Ta(SH)ₙ, in the gas", "what_changes": "the number of SH ligands, n", "about": "These values are gathered from the members' own records, and the series may have further members that aren't given here. A pair of members is compared in the methods that have both. The methods disagree on it if two put it in opposite orders, each by more than any stated margin, and it's otherwise too close to tell if one is within that margin. Signs are counted likewise. A percentage is null where the mean size is within the margin. Agreement between methods doesn't show that they're right.", "quantities": [{"quantity": "the threshold at 0 K of dissociative attachment, with the electron on what is lost, in eV", "methods_and_checks": ["A threshold is the least energy that an electron has to bring for the parts at rest, with no barrier or resonance calculated, and a negative one means that the step gives out energy. Single points in PySCF, in a triple-zeta basis with diffuse functions (quadruple zeta for CCSD(T)), on ωB97X-D3(BJ) structures, with a shared spin–orbit shift and, unless the value is vertical, zero-point energy. A member may never have been made. Each ion has the lowest form that any start reached. Other isomers weren't searched for, and may lie lower. Thresholds of attachment aren't checked against measurements."], "members": [{"member": "e⁻ + Ta(SH) → Ta + SH⁻", "note": "The methods disagree on the spin of Ta(SH): the quintet is lower in PBE0-D3(BJ), by up to 0.05 eV. The relaxed Ta(SH) is taken as the triplet in every method. In the reference determinant of B2GP-PLYP-D3(BJ), Ta(SH) is a mixture of spins (⟨S²⟩ is 2.32, against 2.00 for a pure triplet), which makes B2GP-PLYP-D3(BJ) less sure. Its own record has more doubts.", "ωB97M-V": 0.92, "PBE0-D3(BJ)": 1.23, "r²SCAN-D4": 1.41, "B2GP-PLYP-D3(BJ)": 1.1, "CCSD(T)": 0.98}, {"member": "e⁻ + Ta(SH)2 → Ta(SH) + SH⁻", "note": "The methods disagree on the spin of Ta(SH)2: the quartet is lower in PBE0-D3(BJ), by up to 0.07 eV. The relaxed Ta(SH)2 is taken as the doublet in every method. The methods disagree on the spin of Ta(SH): the quintet is lower in PBE0-D3(BJ), by up to 0.05 eV. The relaxed Ta(SH) is taken as the triplet in every method. Its own record has more doubts.", "ωB97M-V": 1.73, "PBE0-D3(BJ)": 1.8, "r²SCAN-D4": 1.81, "B2GP-PLYP-D3(BJ)": 1.87, "CCSD(T)": 1.74}, {"member": "e⁻ + Ta(SH)3 → Ta(SH)2 + SH⁻", "note": "Ta(SH)3 has 3 further Ta–H contacts at a bonding distance (2.16, 2.17, 2.18 Å). The methods disagree on the spin of Ta(SH)3: the triplet is lower in PBE0-D3(BJ) and r²SCAN-D4, by up to 0.10 eV. The relaxed Ta(SH)3 is taken as the singlet in every method. The methods disagree on the spin of Ta(SH)2: the quartet is lower in PBE0-D3(BJ), by up to 0.07 eV. The relaxed Ta(SH)2 is taken as the doublet in every method. Its own record has more doubts.", "ωB97M-V": 1.51, "PBE0-D3(BJ)": 1.69, "r²SCAN-D4": 1.67, "B2GP-PLYP-D3(BJ)": 1.83, "CCSD(T)": 1.62}, {"member": "e⁻ + Ta(SH)4 → Ta(SH)3 + SH⁻", "note": "Ta(SH)3 has 3 further Ta–H contacts at a bonding distance (2.16, 2.17, 2.18 Å). The methods disagree on the spin of Ta(SH)3: the triplet is lower in PBE0-D3(BJ) and r²SCAN-D4, by up to 0.10 eV. The relaxed Ta(SH)3 is taken as the singlet in every method.", "ωB97M-V": 1.39, "PBE0-D3(BJ)": 1.66, "r²SCAN-D4": 1.62, "B2GP-PLYP-D3(BJ)": 1.59, "CCSD(T)": 1.37}, {"member": "e⁻ + Ta(SH)5 → Ta(SH)4 + SH⁻", "ωB97M-V": 0.16, "PBE0-D3(BJ)": 0.33, "r²SCAN-D4": 0.34, "B2GP-PLYP-D3(BJ)": 0.51, "CCSD(T)": 0.32}], "agreement": {"margin": 0.05, "all methods": {"on_each_member's_sign": {"agree": 5, "disagree": 0}, "on_each_pair's_order": {"agree": 8, "disagree": 0, "too_close_to_tell": 2}}, "PBE0-D3(BJ) against ωB97M-V": {"on_each_member's_sign": {"agree": 5, "disagree": 0}, "on_each_pair's_order": {"agree": 9, "disagree": 0, "too_close_to_tell": 1}, "mean_difference": 0.2, "mean_absolute_difference_as_percent_of_the_mean_size": 17.5, "mean_absolute_difference_in_changes_between_members_as_percent_of_their_mean_size": 15.5}, "r²SCAN-D4 against ωB97M-V": {"on_each_member's_sign": {"agree": 5, "disagree": 0}, "on_each_pair's_order": {"agree": 9, "disagree": 0, "too_close_to_tell": 1}, "mean_difference": 0.228, "mean_absolute_difference_as_percent_of_the_mean_size": 20.0, "mean_absolute_difference_in_changes_between_members_as_percent_of_their_mean_size": 23.9}, "B2GP-PLYP-D3(BJ) against ωB97M-V": {"on_each_member's_sign": {"agree": 5, "disagree": 0}, "on_each_pair's_order": {"agree": 9, "disagree": 0, "too_close_to_tell": 1}, "mean_difference": 0.238, "mean_absolute_difference_as_percent_of_the_mean_size": 20.8, "mean_absolute_difference_in_changes_between_members_as_percent_of_their_mean_size": 15.0}, "CCSD(T) against ωB97M-V": {"on_each_member's_sign": {"agree": 5, "disagree": 0}, "on_each_pair's_order": {"agree": 10, "disagree": 0}, "mean_difference": 0.064, "mean_absolute_difference_as_percent_of_the_mean_size": 6.3, "mean_absolute_difference_in_changes_between_members_as_percent_of_their_mean_size": 12.3}}}, {"quantity": "the threshold at 0 K of dissociative ionisation, in eV", "methods_and_checks": ["A threshold is the least energy that an electron has to bring for the parts at rest, with no barrier or resonance calculated, and a negative one means that the step gives out energy. Single points in PySCF, in a triple-zeta basis with diffuse functions (quadruple zeta for CCSD(T)), on ωB97X-D3(BJ) structures, with a shared spin–orbit shift and, unless the value is vertical, zero-point energy. A member may never have been made. Each ion has the lowest form that any start reached. Other isomers weren't searched for, and may lie lower. The check that follows covers only the members that are marked as within it. On 16 measured thresholds of dissociative ionisation (of halomethanes, three hydrides and three carbonyls), ωB97M-V is off by a mean of 0.25 eV (2.1%), which passes the limit of 3% that was set beforehand, as do its trends."], "members": [{"member": "e⁻ + Ta(SH) → Ta⁺ + SH + 2 e⁻", "note": "The methods disagree on the spin of Ta(SH): the quintet is lower in PBE0-D3(BJ), by up to 0.05 eV. The relaxed Ta(SH) is taken as the triplet in every method. In the reference determinant of B2GP-PLYP-D3(BJ), Ta(SH) is a mixture of spins (⟨S²⟩ is 2.32, against 2.00 for a pure triplet), which makes B2GP-PLYP-D3(BJ) less sure. Its own record has more doubts.", "ωB97M-V": 10.9, "PBE0-D3(BJ)": 10.81, "r²SCAN-D4": 10.87, "B2GP-PLYP-D3(BJ)": 10.89, "CCSD(T)": 10.87}, {"member": "e⁻ + Ta(SH)2 → Ta(SH)⁺ + SH + 2 e⁻", "note": "The methods disagree on the spin of Ta(SH)2: the quartet is lower in PBE0-D3(BJ), by up to 0.07 eV. The relaxed Ta(SH)2 is taken as the doublet in every method. In the reference determinant of B2GP-PLYP-D3(BJ), Ta(SH)2 is a mixture of spins (⟨S²⟩ is 1.29, against 0.75 for a pure doublet), which makes B2GP-PLYP-D3(BJ) less sure.", "ωB97M-V": 11.26, "PBE0-D3(BJ)": 11.02, "r²SCAN-D4": 11.07, "B2GP-PLYP-D3(BJ)": 11.15, "CCSD(T)": 11.21}, {"member": "e⁻ + Ta(SH)3 → Ta(SH)2⁺ (rearranged) + SH + 2 e⁻", "note": "Ta(SH)3 has 3 further Ta–H contacts at a bonding distance (2.16, 2.17, 2.18 Å). Ta(SH)2⁺ has 1 stretched or broken S–H bond (2.84 Å) and 1 new Ta–H contact at a bonding distance (1.73 Å). So this value isn't comparable with an intact ion's. The methods disagree on the spin of Ta(SH)3: the triplet is lower in PBE0-D3(BJ) and r²SCAN-D4, by up to 0.10 eV. The relaxed Ta(SH)3 is taken as the singlet in every method.", "ωB97M-V": 10.23, "PBE0-D3(BJ)": 10.05, "r²SCAN-D4": 9.98, "B2GP-PLYP-D3(BJ)": 9.85, "CCSD(T)": 9.95}, {"member": "e⁻ + Ta(SH)4 → Ta(SH)3⁺ + SH + 2 e⁻", "ωB97M-V": 10.79, "PBE0-D3(BJ)": 10.81, "r²SCAN-D4": 10.7, "B2GP-PLYP-D3(BJ)": 10.78, "CCSD(T)": 10.72}, {"member": "e⁻ + Ta(SH)5 → Ta(SH)4⁺ + SH + 2 e⁻", "ωB97M-V": 9.37, "PBE0-D3(BJ)": 9.38, "r²SCAN-D4": 9.31, "B2GP-PLYP-D3(BJ)": 9.39, "CCSD(T)": 9.4}], "agreement": {"margin": 0.05, "all methods": {"on_each_member's_sign": {"agree": 5, "disagree": 0}, "on_each_pair's_order": {"agree": 9, "disagree": 0, "too_close_to_tell": 1}}, "PBE0-D3(BJ) against ωB97M-V": {"on_each_member's_sign": {"agree": 5, "disagree": 0}, "on_each_pair's_order": {"agree": 9, "disagree": 0, "too_close_to_tell": 1}, "mean_difference": -0.096, "mean_absolute_difference_as_percent_of_the_mean_size": 1.0, "mean_absolute_difference_in_changes_between_members_as_percent_of_their_mean_size": 16.0}, "r²SCAN-D4 against ωB97M-V": {"on_each_member's_sign": {"agree": 5, "disagree": 0}, "on_each_pair's_order": {"agree": 10, "disagree": 0}, "mean_difference": -0.124, "mean_absolute_difference_as_percent_of_the_mean_size": 1.2, "mean_absolute_difference_in_changes_between_members_as_percent_of_their_mean_size": 12.8}, "B2GP-PLYP-D3(BJ) against ωB97M-V": {"on_each_member's_sign": {"agree": 5, "disagree": 0}, "on_each_pair's_order": {"agree": 10, "disagree": 0}, "mean_difference": -0.098, "mean_absolute_difference_as_percent_of_the_mean_size": 1.0, "mean_absolute_difference_in_changes_between_members_as_percent_of_their_mean_size": 20.2}, "CCSD(T) against ωB97M-V": {"on_each_member's_sign": {"agree": 5, "disagree": 0}, "on_each_pair's_order": {"agree": 10, "disagree": 0}, "mean_difference": -0.08, "mean_absolute_difference_as_percent_of_the_mean_size": 0.9, "mean_absolute_difference_in_changes_between_members_as_percent_of_their_mean_size": 14.8}}}, {"quantity": "the threshold at 0 K of dissociative attachment, with the electron on what remains, in eV", "methods_and_checks": ["A threshold is the least energy that an electron has to bring for the parts at rest, with no barrier or resonance calculated, and a negative one means that the step gives out energy. Single points in PySCF, in a triple-zeta basis with diffuse functions (quadruple zeta for CCSD(T)), on ωB97X-D3(BJ) structures, with a shared spin–orbit shift and, unless the value is vertical, zero-point energy. A member may never have been made. Each ion has the lowest form that any start reached. Other isomers weren't searched for, and may lie lower. Thresholds of attachment aren't checked against measurements."], "members": [{"member": "e⁻ + Ta(SH) → Ta⁻ + SH", "note": "The methods disagree on the spin of Ta(SH): the quintet is lower in PBE0-D3(BJ), by up to 0.05 eV. The relaxed Ta(SH) is taken as the triplet in every method. In the reference determinant of B2GP-PLYP-D3(BJ), Ta(SH) is a mixture of spins (⟨S²⟩ is 2.32, against 2.00 for a pure triplet), which makes B2GP-PLYP-D3(BJ) less sure. Its own record has more doubts.", "ωB97M-V": 3.41, "PBE0-D3(BJ)": 3.27, "r²SCAN-D4": 3.39, "B2GP-PLYP-D3(BJ)": 3.49, "CCSD(T)": 3.25}, {"member": "e⁻ + Ta(SH)2 → Ta(SH)⁻ + SH", "note": "The methods disagree on the spin of Ta(SH)2: the quartet is lower in PBE0-D3(BJ), by up to 0.07 eV. The relaxed Ta(SH)2 is taken as the doublet in every method. In the reference determinant of B2GP-PLYP-D3(BJ), Ta(SH)2 is a mixture of spins (⟨S²⟩ is 1.29, against 0.75 for a pure doublet), which makes B2GP-PLYP-D3(BJ) less sure.", "ωB97M-V": 3.05, "PBE0-D3(BJ)": 2.97, "r²SCAN-D4": 3.1, "B2GP-PLYP-D3(BJ)": 3.14, "CCSD(T)": 2.91}, {"member": "e⁻ + Ta(SH)3 → Ta(SH)2⁻ + SH", "note": "Ta(SH)3 has 3 further Ta–H contacts at a bonding distance (2.16, 2.17, 2.18 Å). The methods disagree on the spin of Ta(SH)3: the triplet is lower in PBE0-D3(BJ) and r²SCAN-D4, by up to 0.10 eV. The relaxed Ta(SH)3 is taken as the singlet in every method. The methods disagree on the spin of Ta(SH)2⁻: the singlet is lower in r²SCAN-D4, by up to 0.09 eV. The relaxed Ta(SH)2⁻ is taken as the triplet in every method.", "ωB97M-V": 2.48, "PBE0-D3(BJ)": 2.62, "r²SCAN-D4": 2.78, "B2GP-PLYP-D3(BJ)": 2.69, "CCSD(T)": 2.5}, {"member": "e⁻ + Ta(SH)4 → Ta(SH)3⁻ (rearranged) + SH", "note": "Ta(SH)3⁻ has 2 stretched or broken Ta–H bonds (2.83, 2.99 Å) and 1 stretched or broken S–H bond (3.21 Å). So this value isn't comparable with an intact ion's.", "ωB97M-V": 0.34, "PBE0-D3(BJ)": 0.5, "r²SCAN-D4": 0.43, "B2GP-PLYP-D3(BJ)": 0.39, "CCSD(T)": 0.23}, {"member": "e⁻ + Ta(SH)5 → Ta(SH)4⁻ + SH", "note": "The triplet of Ta(SH)4⁻ lies too close to its singlet to be sure of its spin. In ωB97M-V, Ta(SH)4⁻ is a mixture of spins (⟨S²⟩ is 0.45, against 0.00 for a pure singlet), and no energy is corrected for that.", "ωB97M-V": 0.93, "PBE0-D3(BJ)": 1.14, "r²SCAN-D4": 1.24, "B2GP-PLYP-D3(BJ)": 1.36, "CCSD(T)": 1.09}], "agreement": {"margin": 0.05, "all methods": {"on_each_member's_sign": {"agree": 5, "disagree": 0}, "on_each_pair's_order": {"agree": 10, "disagree": 0}}, "PBE0-D3(BJ) against ωB97M-V": {"on_each_member's_sign": {"agree": 5, "disagree": 0}, "on_each_pair's_order": {"agree": 10, "disagree": 0}, "mean_difference": 0.058, "mean_absolute_difference_as_percent_of_the_mean_size": 7.1, "mean_absolute_difference_in_changes_between_members_as_percent_of_their_mean_size": 11.4}, "r²SCAN-D4 against ωB97M-V": {"on_each_member's_sign": {"agree": 5, "disagree": 0}, "on_each_pair's_order": {"agree": 10, "disagree": 0}, "mean_difference": 0.146, "mean_absolute_difference_as_percent_of_the_mean_size": 7.5, "mean_absolute_difference_in_changes_between_members_as_percent_of_their_mean_size": 11.0}, "B2GP-PLYP-D3(BJ) against ωB97M-V": {"on_each_member's_sign": {"agree": 5, "disagree": 0}, "on_each_pair's_order": {"agree": 10, "disagree": 0}, "mean_difference": 0.172, "mean_absolute_difference_as_percent_of_the_mean_size": 8.4, "mean_absolute_difference_in_changes_between_members_as_percent_of_their_mean_size": 10.8}, "CCSD(T) against ωB97M-V": {"on_each_member's_sign": {"agree": 5, "disagree": 0}, "on_each_pair's_order": {"agree": 10, "disagree": 0}, "mean_difference": -0.046, "mean_absolute_difference_as_percent_of_the_mean_size": 5.8, "mean_absolute_difference_in_changes_between_members_as_percent_of_their_mean_size": 9.7}}}]}